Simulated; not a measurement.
{"formula": "Co2Ir3Pt2", "space_group": "Cmmm", "property": "Mössbauer parameters", "of": {"nucleus": "193Ir"}, "method": {"name": "r²SCAN", "program": "dft", "known_error": "These runs use the DFT code's usual PAW data, as the ground state did."}, "notes": ["The hyperfine field rests on the calculated magnetic order, leaves out its orbital and dipolar parts, which can be as large, and isn't given as a value. It has hardly been tested at this nucleus, and may be several times off.", "Spin–orbit coupling is left out, which can move the gradients at and beside Ir and Pt. In our tests it moved some heavy elements' by next to nothing, and Bi's in Bi₂Se₃ by over half.", "The gradients are those of the magnetic state, whose order, uneven filling of the orbitals or slight distortion can give a site a gradient or an asymmetry that the structure's symmetry forbids.", "The line was fitted to shifts from −2.26 to +0.26 mm/s, so one outside that range may be further off.", "The remaining notes are on the crystal's structure and ground state.", "r²SCAN puts the magnetic metals Cr, Fe and Co too low in energy beside many of their compounds, so one that has been made can seem unstable, most of all where that element is among its competing phases.", "r²SCAN can give a metal moments that are too large, or that the real one lacks, and can choose the wrong order."], "caution": "Some of these results are doubtful; see the notes after them.", "values": {"sites": {"Ir1": {"isomer_shift_mm_per_s": 0.22, "quadrupole_splitting_mm_per_s": -0.04, "contact_hyperfine_field_T": null}, "Ir2": {"isomer_shift_mm_per_s": 0.3, "quadrupole_splitting_mm_per_s": 0.75, "Vzz_1e21_V_per_m2": 4.89, "asymmetry": 0.03, "Vzz_axis": "along b", "contact_hyperfine_field_T": null}}, "mean_isomer_shift_mm_per_s": 0.27}, "structure": {"cell": {"a": 2.693, "b": 26.785, "c": 2.693}, "sites": [["Co", "4i", 0, 0.139, 0], ["Ir", "2a", 0, 0, 0], ["Ir", "4j", 0, 0.4284, 0.5], ["Pt", "4j", 0, 0.2942, 0.5]], "relaxed_in": "r²SCAN", "starting_structure": "a calculated one from the Alexandria database"}, "ground_state": {"method": "r²SCAN", "program": "dft", "energy_above_hull_meV_per_atom": 81, "magnetic_order": "antiferromagnetic", "kind_of_order_is_decided_in_this_method": false}, "notes_on_the_results": {"notes": ["The parameters are for atoms at rest. Velocities are for the γ ray of 73 keV. The splitting has the sign of eQVzz, for the ground level's tabulated quadrupole moment Q of +751 mb (Stone, IAEA, INDC(NDS)-0833, 2021). A site's number counts its element's sites in the structure's order.", "At Ir1, a coarser mesh of k-points changes the quadrupole splitting by 0.03 mm/s.", "So its gradient, in 10²¹ V/m², isn't given as a value: Vzz = −0.26 along c (towards a neighbouring Ir) and η = 0.07.", "At Ir1 the calculation gives a contact hyperfine field of size 32.3 T.", "At Ir2 the calculation gives a contact hyperfine field of size 55.6 T.", "By Löwdin's projections in the DFT code, Ir1's d orbitals hold 7.85 electrons, and dxy + dx²−y² − (dxz + dyz)/2 − dz² is +0.01, with z along the axis of Vzz; Ir2's d orbitals hold 7.94 electrons, and dxy + dx²−y² − (dxz + dyz)/2 − dz² is −0.04, with z along the axis of Vzz. These counts move charge from anions to cations, so they compare only between sites with like neighbours, and to about 0.03 electron. A positive imbalance makes Vzz more positive, but uneven p orbitals, which aren't counted, often outweigh it.", "The isomer shift is against Ir metal, from the density at the nucleus by a straight line that is fitted to the measured shifts of 7 sites. So few sites make the known error itself unsure, and five of them are complex ions, which we calculated in salts of our own choice.", "The remaining notes are on the crystal's structure and ground state.", "The magnetic order is undecided, since the lowest states are too close to rank with confidence."]}, "run_times": {"this_property": ["r²SCAN single point with electric field gradients (14 atoms, 988 k-points, spin-polarised): 2.8 min on 16 vCPUs (Intel Xeon).", "r²SCAN single point with electric field gradients on a coarser k-mesh as a check (14 atoms, 450 k-points, spin-polarised): 40 s on 16 vCPUs (Intel Xeon).", "r²SCAN single point (14 atoms, 432 k-points, spin-polarised): 56 s on 16 vCPUs (AMD EPYC).", "Together these used 70 vCPU-minutes."]}}